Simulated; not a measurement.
{"formula": "TlCuHfSeS2", "space_group": "Cmcm", "property": "Bader charges", "method": {"name": "r²SCAN, with Bader's analysis of the density", "program": "our DFT code", "known_error": "In our tests on over 100 crystals, our DFT code's and VASP's mean charges of an element differed by 0.01 e in the median, and by about 0.3 e at most, in perchlorates, where our DFT code's match a calculation with all the electrons."}, "notes": ["A Bader charge is not an oxidation state: in a salt it's usually smaller, and in an alloy it also counts how the atoms share the space.", "Our own script averages the atoms' charges, and gives any maximum of the density on a bond between two like atoms of a non-metal or metalloid to those atoms.", "The values leave out spin–orbit coupling.", "The remaining notes are on the crystal's structure and ground state.", "r²SCAN puts Cu's and Ag's filled d levels too high, so such a compound's gap is typically 0.6 to 1.1 eV too narrow, and can close."], "values": {"mean_charges_e": {"Tl": 0.67, "Cu": 0.4, "Hf": 2.18, "Se": -0.99, "S": -1.13}, "mean_basin_volumes_Å3": {"Tl": 29.2, "Cu": 12.7, "Hf": 12.6, "Se": 26.7, "S": 27.4}}, "structure": {"cell": {"a": 3.737, "b": 14.544, "c": 10.009}, "sites": [["Tl", "4c", 0, 0.2442, 0.25], ["Cu", "4c", 0, 0.5384, 0.25], ["Hf", "4a", 0, 0, 0], ["Se", "4c", 0, 0.9297, 0.25], ["S", "8f", 0, 0.3841, 0.5531]], "relaxed_in": "r²SCAN", "starting_structure": "a calculated one from the Open Quantum Materials Database"}, "ground_state": {"method": "r²SCAN", "program": "our DFT code", "energy_above_hull_meV_per_atom": 15, "magnetic_order": "none"}, "run_times": {"this_property": ["Our DFT code, r²SCAN single point with Bader charges (12 atoms, 144 k-points): 24 s on 4 vCPUs (Intel Xeon)."]}}